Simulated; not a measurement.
{"formula": "MnPd4Al", "space_group": "Cmmm", "property": "plasma frequency and Fermi velocity", "method": {"name": "r²SCAN", "program": "The DFT code and BoltzTraP2 26.3.1", "known_error": "In our tests on 28 metals, its plasma frequencies missed the measured ones by 13% in the median and were mostly too high, most of all in the magnets Fe and FeSn, at 1.7 and 2.6 times the measured."}, "notes": ["BoltzTraP2 interpolated the bands from 1980 irreducible k-points. The sums over the Fermi surface are at 300 K, without spin–orbit coupling. The plasma frequency is Drude's, unscreened. All electrons are taken to have one mean free path λ, which isn't calculated. Correlations that make electrons heavier are left out.", "These are the figures of the magnetic order that is given, and can change much with that order.", "The remaining notes are on the crystal's structure and ground state.", "r²SCAN can give a metal moments that are too large, or that the real one lacks, and can choose the wrong order."], "values": {"plasma_frequency_eV": 4.72, "rms_fermi_velocity_1e5_m_per_s": 6.78, "resistivity_times_mean_free_path_1e-16_ohm_m2": 15.9, "lowest_plasma_frequency_eV": 3.81, "highest_plasma_frequency_eV": 5.31, "resistivity_times_mean_free_path_along_best_axis_1e-16_ohm_m2": 12.7, "resistivity_times_mean_free_path_along_worst_axis_1e-16_ohm_m2": 24.6}, "structure": {"cell": {"a": 4.131, "b": 10.285, "c": 4.125}, "sites": [["Mn", "2a", 0, 0, 0], ["Pd", "4i", 0, 0.346, 0], ["Pd", "4j", 0, 0.1548, 0.5], ["Al", "2c", 0.5, 0, 0.5]], "relaxed_in": "r²SCAN", "starting_structure": "a calculated one from the Alexandria database"}, "ground_state": {"method": "r²SCAN", "program": "dft", "energy_above_hull_meV_per_atom": 32, "magnetic_order": "antiferromagnetic"}, "notes_on_the_results": {"notes": ["The plasma frequency is 5.31 eV along a, 4.90 along b and 3.81 along c, with a root mean square of 4.72. On their own k-mesh, these sums have 0.27 states per eV and atom at the Fermi level.", "The resistivity times λ is 12.7 × 10⁻¹⁶ Ω m² along a, 14.4 along b and 24.6 along c, with a harmonic mean of 15.9."]}, "run_times": {"this_property": ["r²SCAN single point with band energies, 25 runs (24 atoms, 320 k-points, spin-polarised): from 84 s (bands at 54 k-points) to 2.5 min (bands at 220 k-points) on 16 vCPUs (AMD EPYC), summing to 52 min.", "BoltzTraP2, band interpolation and Boltzmann transport, 5 runs (24 atoms, 22 bands): from 10 s (54 irreducible k-points) to 52 s (1,980 irreducible k-points) on 4 vCPUs (AMD EPYC), summing to 1.9 min.", "Together these used 14 vCPU-hours."]}}